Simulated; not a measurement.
{"formula": "Hf4GeP", "space_group": "P4/mcc", "property": "orbital make-up of the electronic states", "method": {"name": "r²SCAN, with Löwdin's projections of the states", "program": "our DFT code", "known_error": "In our tests on 61 crystals, our DFT code and VASP agreed within 0.05 eV on a centre and 1 point on a share nine times in ten, but another choice of orbitals often changes a share by 10 to 60% of itself, and typically moves a centre by 0.1 eV, or by 0.3 for an early metal's d and 0.7 for a metal's p."}, "notes": ["Our DFT code projects the states on free atoms' orbitals, made orthogonal by Löwdin's method, and our own script averages over energy, so counts and shares are approximate.", "A shell's centre is the mean energy of the middle 80% of its filled states, over all its element's atoms, and its marks are the means around their 10% and 90% points. Its count includes its share of the bonds, so a formally empty shell has one too.", "Energies are from the Fermi level, and states are counted down to −17 eV. A shell may have gaps between its marks, so its centre is a mean and needn't be a level. Weight in a distant band can pull a mark far out, and the centre too.", "Densities of states are of both spins, and are converged to about 5%, except beside narrow peaks and in dips. Those at the Fermi level are averaged over about 0.1 eV, so beside a steep edge they take in its tail.", "The rest of the states lies in shells that aren't named, such as most elements' outer s, or in no orbital, as between the atoms. Most metals' empty p shells aren't projected on, so their neighbours' counts and shares take in part of that weight.", "These states are calculated without spin–orbit coupling, which would split Hf 5d."], "values": {"filled_shells": {"Hf 5d": {"electrons_per_atom": 3.1, "centre_eV": -2.1, "lower_mark_eV": -6.3, "upper_mark_eV": -0.7}, "Ge 4s": {"electrons_per_atom": 1.2, "centre_eV": -9.44, "lower_mark_eV": -11.4, "upper_mark_eV": -4.7}, "Ge 4p": {"electrons_per_atom": 3.0, "centre_eV": -3.57, "lower_mark_eV": -7.2, "upper_mark_eV": -1.4}, "P 3p": {"electrons_per_atom": 3.6, "centre_eV": -4.87, "lower_mark_eV": -7.4, "upper_mark_eV": -2.3}}, "states_at_the_fermi_level_per_eV_per_atom": 0.32, "mean_states_per_eV_per_atom_in_ranges_from_the_fermi_level": {"−1.5 to 0 eV": 0.74, "−0.3 to 0 eV": 0.28, "0 to 0.3 eV": 0.41, "0 to 1.5 eV": 0.51}, "shares_at_the_fermi_level_percent": {"Hf 5d": 81, "P 3p": 5, "Ge 4p": 4, "the rest": 10}, "states_at_the_fermi_level_per_eV_per_atom_of_its_element": {"Hf 5d": 0.38, "Ge 4s": 0.005, "Ge 4p": 0.07, "P 3p": 0.087}}, "structure": {"cell": {"a": 6.46, "c": 5.291}, "sites": [["Hf", "8m", 0.1637, 0.3473, 0], ["Ge", "2a", 0, 0, 0.25], ["P", "2c", 0.5, 0.5, 0.25]], "relaxed_in": "r²SCAN", "starting_structure": "a calculated one from the Alexandria database"}, "ground_state": {"method": "r²SCAN", "program": "our DFT code", "energy_above_hull_meV_per_atom": 15, "magnetic_order": "none"}, "notes_on_the_results": {"notes": ["Within 1.5 eV of the Fermi level the density of states, per eV and atom and averaged over about 0.1 eV, is highest (1.35) at −1.25 eV. It stays above half of that from −1.98 to −0.78 eV, which reaches beyond those 1.5 eV. Within 1.5 eV of the Fermi level it is lowest (0.26) at −0.20 eV."]}, "run_times": {"this_property": ["Our DFT code, r²SCAN single point with density of states (12 atoms, 252 k-points, 1,300-point k-mesh for the density of states): 30 s on 16 vCPUs (AMD EPYC)."]}}